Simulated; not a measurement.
{"formula": "CaFeZrNbO7", "space_group": "C2/c", "property": "relaxed structure and formation energy", "method": {"name": "r²SCAN+U (U = 2.5 eV on Fe)", "program": "dft", "known_error": "On oxides and halides with a U in our tests, it missed measured formation enthalpies by 0.03 eV per atom and volumes by 1% on average. Its competing phases and elements may have used any of our builds. Put on one zero, their energies agreed within 0.13 meV per atom in nine of ten, but about one magnetic run in fifty ended in another state."}, "notes": ["The hull is built from a list of measured and predicted phases of these elements, in the same method. Most of those were relaxed by a learned potential and then loosely by DFT, which in a few left the potential's cell as it was.", "The energies of the metals with a U, and of O₂, F₂ and Cl₂, each have a shift that is fitted to measured formation enthalpies.", "A label such as Fe1 counts that element's sites, in the structure's order.", "Its gap is called direct or indirect in the zone of the magnetic cell, which is twice as large as the crystal's primitive cell and folds its bands.", "In our tests on oxides, the gap in r²SCAN with a U missed measured ones by 0.5 eV on average, and was about as often too wide as too narrow.", "r²SCAN+U can choose the wrong magnetic order, or give one to a crystal that really has none."], "structure": {"cell": {"a": 12.638, "b": 7.423, "c": 11.466, "beta": 100.64}, "sites": [["Ca", "8f", 0.1239, 0.1228, 0.0012], ["Fe", "4e", 0, 0.0451, 0.25], ["Fe", "4e", 0, 0.6331, 0.25], ["Zr", "8f", 0.1126, 0.3758, 0.473], ["Nb", "8f", 0.2461, 0.3671, 0.2453], ["O", "8f", 0.0027, 0.3786, 0.9227], ["O", "8f", 0.0294, 0.1378, 0.403], ["O", "8f", 0.103, 0.1567, 0.7817], ["O", "8f", 0.113, 0.4461, 0.2923], ["O", "8f", 0.1994, 0.1284, 0.2114], ["O", "8f", 0.2067, 0.422, 0.0712], ["O", "8f", 0.2077, 0.1811, 0.5848]], "relaxed_in": "r²SCAN+U (U = 2.5 eV on Fe)", "before_relaxation": {"source": "a calculated one from the Materials Project", "space_group": "P-1", "cell": {"a": 7.388, "b": 7.414, "c": 11.597, "alpha": 81.33, "beta": 81.03, "gamma": 61.08}, "sites": [["Ca", "2i", 0.0023, 0.2534, 0.0027], ["Ca", "2i", 0.2475, 0.4973, 0.502], ["Fe", "2i", 0.0698, 0.4674, 0.2536], ["Fe", "2i", 0.3643, 0.134, 0.7511], ["Zr", "2i", 0.2629, 0.0089, 0.4733], ["Zr", "2i", 0.4898, 0.2361, 0.0287], ["Nb", "2i", 0.1197, 0.8917, 0.2438], ["Nb", "2i", 0.3882, 0.6149, 0.7454], ["O", "2i", 0.0285, 0.8912, 0.4147], ["O", "2i", 0.0585, 0.231, 0.7855], ["O", "2i", 0.076, 0.8298, 0.7897], ["O", "2i", 0.1089, 0.3279, 0.405], ["O", "2i", 0.1681, 0.3945, 0.0989], ["O", "2i", 0.2155, 0.8721, 0.0698], ["O", "2i", 0.2507, 0.4504, 0.7189], ["O", "2i", 0.3123, 0.5594, 0.2857], ["O", "2i", 0.3398, 0.9317, 0.2928], ["O", "2i", 0.3752, 0.7106, 0.5707], ["O", "2i", 0.376, 0.1186, 0.9235], ["O", "2i", 0.3814, 0.1222, 0.5785], ["O", "2i", 0.392, 0.5235, 0.9147], ["O", "2i", 0.4388, 0.8341, 0.7924]]}}, "values": {"formation_energy_eV_per_atom": -3.07, "energy_above_hull_meV_per_atom": 12, "band_gap_eV": 2.45, "gap_is_direct": true, "least_direct_gap_eV": 2.45, "density_g_per_cm3": 4.93, "volume_Å3_per_atom": 12.01, "magnetic_order": "antiferromagnetic", "kind_of_order_is_decided_in_this_method": true, "net_moment_μB_per_formula_unit": 0.0, "dimensions_of_bonding": 3, "is_polar": false, "nearest_neighbours_Å": {"Fe–O": 1.86, "Nb–O": 1.89, "Zr–O": 2.05, "Ca–O": 2.4}, "neighbours": {"Ca": "8 O at 2.40 to 2.60 Å [distorted CaO₈ cube]", "Fe1": "6 O (2 at 1.86, 2 at 1.97 and 2 at 2.71 Å)", "Fe2": "6 O (2 at 1.98, 2 at 1.99 and 2 at 2.02 Å) [FeO₆ octahedron, angles 79 to 96°]", "Zr": "7 O at 2.05 to 2.52 Å", "Nb": "6 O at 1.89 to 2.09 Å [NbO₆ octahedron, uneven bonds, angles 81 to 99°]", "O1": "1 Fe at 1.98 Å, 2 Zr at 2.05 and 2.30 Å and 1 Ca at 2.50 Å", "O2": "1 Fe at 1.86 Å, 1 Zr at 2.14 Å (Fe–O–Zr 131°) and 2 Ca at 2.40 and 2.44 Å", "O3": "2 Fe at 1.97 and 2.02 Å, 1 Nb at 2.00 Å and 1 Ca at 2.49 Å", "O4": "1 Nb at 1.95 Å, 1 Fe at 1.99 Å and 1 Zr at 2.14 Å", "O5": "2 Nb at 1.89 and 2.09 Å (138° apart), 1 Ca at 2.42 Å and 1 Fe at 2.71 Å", "O6": "1 Nb at 2.01 Å, 1 Zr at 2.11 Å (Nb–O–Zr 133°) and 2 Ca at 2.46 and 2.52 Å", "O7": "1 Nb at 1.96 Å, 2 Zr at 2.15 and 2.52 Å and 1 Ca at 2.60 Å"}, "shortest_distances_of_other_pairs_Å": {"Fe–Fe": 3.06, "Ca–Fe": 3.26, "Fe–Zr": 3.3, "Zr–Nb": 3.36, "Ca–Nb": 3.45, "Fe–Nb": 3.46, "Zr–Zr": 3.54, "Ca–Zr": 3.59, "Ca–Ca": 3.62, "Nb–Nb": 3.71}, "lowest_mixture_of_other_formulas": [{"formula": "Ca2Nb2O7", "space_group": "P2_1", "share_of_atoms": 0.5, "formation_energy_eV_per_atom": -3.294, "structure_is_from": "the Materials Project"}, {"formula": "ZrO2", "space_group": "P2_1/c", "share_of_atoms": 0.273, "formation_energy_eV_per_atom": -3.841, "structure_is_from": "the Materials Project"}, {"formula": "Fe2O3", "space_group": "R-3c", "share_of_atoms": 0.227, "formation_energy_eV_per_atom": -1.703, "structure_is_from": "the Materials Project"}], "energy_above_that_mixture_meV_per_atom": 12}, "notes_on_the_results": {"notes": ["DFT reaches this structure both by itself and after a learned potential has taken the relaxation's first steps. No distortion of lower symmetry was looked for, except any that an order of spins or orbitals brings, so the crystal may be unstable against one.", "The crystal's relaxation began in space group P-1 with 44 atoms in the primitive cell, and ended within 0.03 Å of the higher symmetry of space group C2/c.", "Through its 8 O, Ca shares edges with 2 Ca, 3 Fe, 4 Zr and 3 Nb. Through its 6 O, Fe1 shares edges with 4 Ca, 1 Fe and 2 Nb, and corners with 2 Zr and 2 Nb. Through its 6 O, Fe2 shares edges with 2 Ca, 1 Fe and 2 Zr, and corners with 2 Zr and 4 Nb. Through its 7 O, Zr shares edges with 4 Ca, 1 Fe, 2 Zr and 1 Nb, and corners with 2 Fe and 2 Nb. Through its 6 O, Nb shares edges with 3 Ca, 1 Fe and 1 Zr, and corners with 3 Fe, 2 Zr and 2 Nb (Nb–O–Nb 138°).", "The formation energy is relative to fcc Ca, Fe's fitted energy, ω-Zr (not its usual form), bcc Nb and O₂'s fitted energy.", "No other structure of this formula was found to lie lower.", "Occupations of the d shells' natural orbitals, out of 1 for each spin, with U = 2.5 eV on Fe: Fe1, majority 1.00 × 2, 0.99 × 2, 0.98 and minority 0.23 × 2, 0.18, 0.13, 0.07; Fe2, majority 1.00 × 3, 0.99 × 2 and minority 0.27, 0.24, 0.09 × 2, 0.07."]}, "run_times": {"relaxation_and_ground_state": ["The learned potential PET-OMat, first guess at the structure, which DFT may not use (44 atoms): 14 s on 4 vCPUs (AMD EPYC).", "r²SCAN+U single point, 3 runs (spin-polarised): from 3 s (44 atoms, 18 k-points) to 7 s (88 atoms, 50 k-points) on one H100 GPU, summing to 14 s.", "r²SCAN+U single point, 4 runs (spin-polarised): from 20 s (44 atoms, 18 k-points) to 25 s (88 atoms, 9 k-points, light settings) on 16 vCPUs, summing to 89 s.", "r²SCAN+U single point, 25 runs: from 20 s (44 atoms, 18 k-points, light settings) to 7.5 min (88 atoms, 12 k-points, spin-polarised, light settings) on 4 vCPUs, summing to 40 min.", "r²SCAN+U relaxation, 8 runs (spin-polarised): from 6 s (44 atoms, 18 k-points, 7 steps) to 8 s (88 atoms, 50 k-points, 2 steps) on one H100 GPU, summing to 53 s.", "r²SCAN+U relaxation (44 atoms, 18 k-points, spin-polarised, 5 steps): 55 s on 16 vCPUs (Intel Xeon).", "r²SCAN+U single point with band energies, 2 runs (88 atoms, 50 k-points, spin-polarised): 5.5 min (bands at 68 k-points) and 8.1 min (bands at 77 k-points) on 16 vCPUs (AMD EPYC).", "Together these used 6.9 vCPU-hours and 68 s of an H100."]}}